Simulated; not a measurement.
{"fragment": "cyclo[CH2CH2CH2CHCH]", "formula": "C5H8", "face": "NiSi(010)", "about": "Part of a network of reactions for the thermal atomic layer deposition of NiSi on itself. The slab was cut from the crystal at rev-vdW-DF2's lattice (a = 5.156, b = 3.364, c = 5.600 Å), and is 6.7 Å thick, with its lowest 40% of atoms held and Ni and Si outermost. In rev-vdW-DF2 its surface energy is 16% above that of the lowest face that was tried, (111), at chemical potentials midway between those of the film's equilibria with its two neighbouring solids. In rev-vdW-DF2's tests of this slab with Cl, CO and an adatom, a finer k-mesh than the energies' moved an energy of adsorption by up to 0.01 eV (0.9%), a wider cell (where the site was the same) by 0.05 eV (3.9%), and more held layers by 0.03 eV (2.3%), where the percentages are of those energies' mean size. Large adsorbates in the wide cell also shift the top atoms sideways, by up to 0.5 Å, which those tests don't cover. ", "method": "Plane-wave PAW DFT. rev-vdW-DF2 made the structures and vibrations, from starts that learned potentials proposed, and r²SCAN+rVV10, optB88-vdW and RPBE are single points on those structures. optB88-vdW is close kin to rev-vdW-DF2, so their agreement shows little, and RPBE has no dispersion, so it binds large fragments too weakly. A star marks what is adsorbed. Each fragment is alone in its cell on a clean face, where a film that grows is crowded and rough. Energies are electronic, with no zero-point energy unless they say so. The slab is Ni40Si40, with its lowest 32 atoms held, in a cell of 1.16 nm² by 25 Å, with a dipole correction. Its k-mesh is 2×2 shifted for structures and 3×3 shifted for energies, which are extrapolated from a Gaussian smearing of 0.2 eV. Each energy had a search for lower electronic states. rev-vdW-DF2's also tested for a magnet, and the other methods have spin only where it found one. Free molecules and solids were relaxed in rev-vdW-DF2 too, in cells and meshes of their own, and each method has one cutoff for them and the slab. Atoms count as bonded within 1.22 times the sum of their covalent radii plus 0.1 Å, and hollows of different stacking aren't told apart. Wavenumbers are with the slab held still, so by the reduced mass the stretch of a bond to one of its atoms is too low, by up to about half where that atom is much the lighter.", "search": "The learned potential PET-MAD relaxed 112 starts, which were made by docking it at random sites. It then tried 96 changes to the lowest. Another learned potential relaxed 144 more starts. DFT relaxed 4 of the proposed structures.", "known_errors": ["Against 9 binding energies of H, O and small molecules on Ru, Rh and Ir, derived from measurements, the mean absolute error was 0.33 eV (29% of the mean size) in rev-vdW-DF2, 0.49 (43%) in r²SCAN+rVV10, 0.33 (29%) in optB88-vdW and 0.29 (25%) in RPBE. In rev-vdW-DF2, all of them were too strong. RPBE's error is mostly that of NH₃ and two alkanes, which it binds too weakly or not at all. In rev-vdW-DF2, 7 differences between them of over 0.2 eV (0.61 on average) were 25% off, and 100% had the right sign. So rev-vdW-DF2 missed our pass mark (0.2 eV and 25%, with differences under 50% off and 85% right in sign). Trends between faces are barely tested. No measured case had a halogen, a precursor or a large ligand, or was on Mo or a compound.", "A random 75 early fragments were searched again, about three times as hard and from another seed. In rev-vdW-DF2 that found a state over 0.1 eV lower (3% of a mean formation energy) in 6 of them, by at most 0.8 eV. The larger ones among them had had about 50 to 65 starts on PET-MAD, where later ones have 112."], "adsorption_energy_eV": {"reaction": "cyclo[CH2CH2CH2CHCH](g) → cyclo[CH2CH2CH2CHCH]*", "rev-vdW-DF2": -1.95, "r²SCAN+rVV10": -2.3, "optB88-vdW": -1.93, "RPBE": -0.82, "range": "1.48 eV, 85% of their mean size (0.37 eV without RPBE)", "signs": "agree"}, "formation_energy_eV": {"reaction": "5 CH4(g) → cyclo[CH2CH2CH2CHCH]* + 6 H2(g)", "rev-vdW-DF2": 2.86, "r²SCAN+rVV10": 3.12, "optB88-vdW": 2.87, "RPBE": 4.55, "range": "1.69 eV, 50% of their mean size (0.26 eV without RPBE)", "signs": "agree"}, "desorption": {"about": "Whole, by detailed balance with an ideal gas, assuming that every collision sticks with no barrier, on 15 sites a nm². It may react sooner. The adsorbate's atoms vibrate harmonically on a rigid slab, with imaginary modes and those under 50 cm⁻¹ raised to that, which understates the entropy of what is loosely bound.", "°C": [200, 300, 400], "rev-vdW-DF2_zero_point_change_on_adsorbing_eV": 0.03, "free_energy_of_adsorption_at_10_Pa_eV": {"rev-vdW-DF2": [-0.56, -0.27, 0.01], "r²SCAN+rVV10": [-0.92, -0.63, -0.35], "optB88-vdW": [-0.55, -0.26, 0.02], "RPBE": [0.57, 0.85, 1.13]}, "log10_rate_constant_per_s": {"rev-vdW-DF2": [-2.0, 1.5, 4.0], "r²SCAN+rVV10": [-5.8, -1.6, 1.3], "optB88-vdW": [-1.8, 1.7, 4.1], "RPBE": [10.0, 11.4, 12.4], "range": [15.8, 13.0, 11.1], "range_without_RPBE": [4.0, 3.3, 2.8]}}, "in_rev-vdW-DF2": {"bonded": "C to 1 Si (×2)", "bonds_to_the_slab_Å": {"C1–Si(s)": [1.93], "C3–Si(s)": [1.94]}, "own_bonds_Å": {"C1–C3": 1.56, "C3–C5": 1.56, "C5–C8": 1.55, "C1–C11": 1.53, "C8–C11": 1.53}, "bader_charge_e": -1.19, "bader_charges_e": {"C1": -0.62, "C3": -0.61, "C5": 0.03, "C8": 0.04, "C11": 0.03}, "work_function_eV": {"clean": 5.01, "with_it": 4.5}, "largest_move_of_a_slab_atom_Å": 0.15, "wavenumbers_cm-1": "66 80 145 183 235 260 413 552 604 698 804 839 877 890 920 954 999 1009 1034 1074 1153 1156 1179 1206 1229 1253 1274 1283 1387 1432 1446 2665 2875 2919 2937 2943 2979 2981 2996", "poses_and_their_eV_above_it_on_the_structures_mesh": [["C to 1 Si (×2)", 0.0], ["C to 1 Si (×2)", 0.02]], "structure_Å": "C1 0.00 0.00 1.80; H2 -0.86 0.10 2.50; C3 0.45 -1.49 1.77; H4 -0.41 -2.17 1.82; C5 1.42 -1.67 2.98; H6 0.99 -2.35 3.72; H7 2.38 -2.11 2.66; C8 1.63 -0.25 3.56; H9 2.67 -0.08 3.89; H10 0.98 -0.08 4.43; C11 1.21 0.69 2.42; H12 2.04 0.74 1.67; H13 1.03 1.73 2.74; Si(s) -0.69 0.68 0.13; Si(s) 1.35 -1.77 0.07"}, "run_times": ["a search for a fragment's poses with the learned potential PET-MAD (93 atoms): 556 s on 16 vCPUs (AMD EPYC).", "relaxations with a learned potential, and not DFT (93 atoms): 35 s on one shared H100.", "rev-vdW-DF2 relaxation of a slab, 5 runs (80 to 93 atoms): 40 to 139 s each on 16 vCPUs (AMD EPYC, Intel Xeon).", "rev-vdW-DF2 single point on a slab, with a search for lower electronic states, 3 runs (80 to 93 atoms): 38 to 545 s each on 16 vCPUs (AMD EPYC, Intel Xeon).", "r²SCAN+rVV10 single point on a slab, with a search for lower electronic states, 2 runs (80 to 93 atoms): 144 to 477 s each on 16 vCPUs (Intel Xeon).", "optB88-vdW single point on a slab, with a search for lower electronic states, 2 runs (80 to 93 atoms): 35 to 70 s each on 16 vCPUs (AMD EPYC).", "RPBE single point on a slab, with a search for lower electronic states, 2 runs (80 to 93 atoms): 28 to 38 s each on 16 vCPUs (AMD EPYC).", "rev-vdW-DF2 force constants of an adsorbate by finite differences in the DFT code, 3 runs (93 atoms): 393 to 861 s each on 16 vCPUs (AMD EPYC, Intel Xeon)."]}